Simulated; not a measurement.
{"series": "Guests put into the same voids of amorphous Hf₄₁Si₁₁N₄₈, in which only the guest changes", "guest": "Re", "host": "amorphous Hf₄₁Si₁₁N₄₈", "what": "One extra Re atom, put in turn into each cell's roomiest void and the roomiest that lies 4.5 Å or more from that, and the lowest way that was found out of the place in which it comes to rest. That can be the site of a host atom, which it has pushed away. These are single hops, often uphill or with neighbours moving too, and not a path across the film.", "method": "Plane-wave PAW DFT in our DFT code, in neutral cells at the host's own lattice, with a Gaussian smearing of 0.1 eV and no vibrational terms. r²SCAN relaxed the atoms to about 0.025 eV/Å, and ran climbing-image elastic bands to 0.06, at the one k-point (¼, ¼, ¼) and without the program's default test that a top has only one unstable direction. Its energies are single points with a search for lower electronic states, on a shifted 2×2×2 mesh, with a smooth cutoff centred on 510 eV, and are extrapolated to no smearing. PBEsol and RPBE have the same structures, scaled to the host's volume in that functional, with no relaxation or search of their own, so a very low barrier can come out negative. They start from r²SCAN's state, or for a foreign guest from V to Ni afresh, with a moment on it.", "search": "The learned potential PET-MAD-S 1.6 let the guest fall, up to six times, to any lower state that it found within 2 Å or behind a barrier under 0.3 eV. It then pulled it in up to 16 directions until it rested in a well 2 Å or more away, and relaxed up to six of those paths. r²SCAN ran up to four of the lowest. From r²SCAN's start, another learned potential then made bands to up to 32 points around the guest, and r²SCAN ran up to three of the lowest. Where r²SCAN met a lower start, both searches proposed again from there, for up to six rounds in all. r²SCAN's lowest band from the last start that moves the guest 1.8 Å or more is given, with any that ends in a well preferred.", "definitions": "The solution energy is the cell's with the guest, less the host's and that of an atom of the guest's element. Where the host relaxed to a lower state once the guest was taken out, that state is the reference (host_settled_by_eV). The barrier is the path's top over its start, and the top over the element is the sum of those two. Any settling of the glass along the path counts in its top and end. An element's reference is its crystal, relaxed in each functional: hexagonal close-packed Re. A rate is (kT/h) exp(−barrier/kT), with that prefactor assumed, for a guest that is already at the start. It ignores the hop back, and so is no rate of diffusion. Neighbours lie within 0.45 Å of the sum of the two covalent radii. Charges and volumes are Bader's, and are null where the program warned of unstable basins at or beside the guest, and for Be, whose charges proved erratic. Moments are Hirshfeld's, and in a host that is otherwise no magnet a small one on the cell alone may be an artefact. atoms_near lists those within 3.6 Å of the guest, by their x, y and z from it in Å. band is at the one k-point, and gives each image's distance of the guest from its start in Å, and its energy in eV. Of the other bands, an unfinished one was usually stopped as too high, so its top is no saddle, and one to no well ends under 0.05 eV below its top. band's_warnings are the program's own codes. estimated_change_at_a_relaxed_volume_eV comes from the pressures and the bulk modulus, and isn't included in any value.", "lab_check": "This missed its check. It rests on three loose measurements of Cu's activation energy, with a mark of 25% on average. The last probably includes the energy of solution, and our mean top over the element is 58% under it. We found no value that we could use for amorphous Ta–N, Ta–Si–N, Ti–Si–N, W–N or a carbide. In 32 scored cases in metallic glasses the same barrier was on average 53% off, and too low in all. So these single hops' barriers and rates shouldn't be taken for those of long-range diffusion. No solution energy was checked.", "known_errors": "Sites differ, so in nitrides and carbides a case's mean solution energy has a standard error of about 0.24 eV (34% of its typical size), and its mean barrier one of 0.23 eV (18%). In other hosts those are 0.16 eV (26%) and 0.18 eV (16%). A missed path leaves a barrier too high, and a missed site leaves a solution energy too high and usually its barrier too low. A settling of the glass that no run exposed counts as binding, and leaves a solution energy too low. The later rounds of the search lowered the first round's top by over 0.1 eV in 161 of 791 voids. In 5% of hops the motion across the top is chiefly the host's, so the barrier of the guest's own step may differ. In 15 cases, a search twice as hard from another seed moved 90 solution energies by a mean of 0.24 eV (31% of their mean size): 22 down and 14 up by over 0.1 eV, and at worst by 2.0. It moved 88 barriers by a mean of 0.29 eV (22% of their mean size): 22 down and 24 up by over 0.1 eV, and at worst by 2.5. It moved those 15 cases' mean barriers by a mean of 0.16 eV (12% of their mean size). Going from the one k-point to the mesh moved 1309 barriers of voids and vacancies by a mean of 0.05 eV (5% of their mean size), and a 3×3×3 mesh then moved 16 voids' barriers by a mean of 0.02 eV (1% of their mean size). VASP's r²SCAN, on the same structures, differed from 23 barriers by a mean of 0.005 eV (0.5% of their mean size). The test of a top's order left 13 voids' barriers unchanged, 12 of them in metallic glasses. Three more, in trial cells of nitrides, gave no comparison, as the repeat found a lower start. No larger cell was tried.", "the_host": {"cells": "3 periodic cells with no surface, chosen from four or five for a low energy and no strong Bragg peak, though so small a cell can be partly ordered or demixed. Learned potentials quenched them from the melt (NEP89, under 1 GPa, at about 600 K/ps; PET-MAD-S 1.6 at about 300 K/ps), with springs to keep hot anions from pairing. The learned PET-MAD-S 1.6 annealed each briefly and kept whichever of 430 or more local disturbances, swaps of unlike atoms among them, lowered it, and r²SCAN relaxed it to about zero stress. Such a glass can still settle further, and a deposited film can be more porous, less pure or crystalline.", "atoms_in_a_cell": {"Hf": 46, "N": 54, "Si": 12}, "in_r²SCAN_without_spin": {"density_g_cm3": 9.89, "one_cell's_rough_bulk_modulus_GPa": 170, "states_at_the_Fermi_level_per_eV_and_atom": 0.15, "mean_Bader_charges_e": {"Hf": 2.19, "N": -1.85, "Si": -0.09}}}, "over_the_voids": {"solution_energy_eV": {"count": 6, "mean": {"PBEsol": 1.0, "RPBE": 1.31}, "r²SCAN's_range": [0.1], "r²SCAN's_standard_error": 0.46, "methods'_agreement_beyond_0.05_eV": {"on_each_member's_sign": {"agree": 6, "disagree": 0}, "on_each_pair's_order": {"agree": 14, "disagree": 1}}}, "barrier_eV": {"count": 6, "mean": {"PBEsol": 1.62, "RPBE": 1.45}, "r²SCAN's_range": [2.93], "r²SCAN's_standard_error": 0.32, "methods'_agreement_beyond_0.05_eV": {"on_each_member's_sign": {"agree": 6, "disagree": 0}, "on_each_pair's_order": {"agree": 15, "disagree": 0}}}, "top_over_the_element_eV": {"count": 6, "mean": {"r²SCAN": 2.72, "PBEsol": 2.62, "RPBE": 2.77}, "r²SCAN's_standard_error": 0.42, "methods'_agreement_beyond_0.05_eV": {"on_each_member's_sign": {"agree": 6, "disagree": 0}, "on_each_pair's_order": {"agree": 12, "disagree": 2, "too_close_to_tell": 1}}}}, "voids": [{"cell": 1, "took_the_site_of_a_host_atom": "Si", "solution_energy_eV": {"r²SCAN": 0.1, "PBEsol": 0.11, "RPBE": 0.32}, "barrier_eV": {"r²SCAN": 1.33, "PBEsol": 1.5, "RPBE": 1.28}, "top_over_the_element_eV": {"r²SCAN": 1.44, "PBEsol": 1.61, "RPBE": 1.6}, "end_over_start_eV": {"r²SCAN": 0.34, "PBEsol": 0.19, "RPBE": 0.45}, "log10_of_the_hop's_rate_per_s": {"100 °C": {"r²SCAN": -5.1, "PBEsol": -7.4, "RPBE": -4.4, "spread": 3.0}, "400 °C": {"r²SCAN": 3.2, "PBEsol": 1.9, "RPBE": 3.6, "spread": 1.7}}, "in_r²SCAN": {"start's_distance_from_the_void_Å": 2.2, "at_the_start": {"neighbours": {"Hf": {"count": 5, "shortest_Å": 2.82, "mean_Å": 3.04}, "N": {"count": 1, "shortest_Å": 2.11, "mean_Å": 2.11}, "Si": {"count": 3, "shortest_Å": 2.29, "mean_Å": 2.35}}, "charge_e": -1.02, "volume_Å³": 24.6, "moment_μB": 0.0}, "host_atoms_displaced_over_1_Å_at_the_start": {"Hf": 2, "Si": 4}, "rise_in_the_cell's_pressure_on_insertion_GPa": 0.3, "estimated_change_at_a_relaxed_volume_eV": {"solution_energy": 0.0, "barrier": -0.01}, "at_the_top": {"neighbours": {"Hf": {"count": 4, "shortest_Å": 2.78, "mean_Å": 3.01}, "Si": {"count": 5, "shortest_Å": 2.33, "mean_Å": 2.51}}, "charge_e": -1.25, "volume_Å³": 23.3, "moment_μB": 0.0, "atoms_near": "Si -1.94 -1.28 0.11; Si 2.34 -0.11 -0.61; Si -0.57 1.16 -2.08; Si 1.07 -1.08 2.14; Si -0.04 -2.66 0.51; Hf -0.14 -1.55 -2.30; Hf -0.83 2.19 1.63; Hf 2.04 2.30 0.61; Hf -1.72 -0.73 2.70; N 1.10 1.99 2.53; N 0.24 0.41 -3.51; N 0.32 3.54 0.44"}, "moving_most_across_the_top": "the guest", "at_the_end": {"neighbours": {"Hf": {"count": 5, "shortest_Å": 2.77, "mean_Å": 3.02}, "N": {"count": 1, "shortest_Å": 2.26, "mean_Å": 2.26}, "Si": {"count": 5, "shortest_Å": 2.4, "mean_Å": 2.52}}, "charge_e": -0.81, "volume_Å³": 20.1, "moment_μB": 0.0}, "jump_Å": 2.42, "neighbours_left_behind": 5, "other_atoms_that_moved_over_1_Å": ["Si 1.4"], "band": [[0.0, 0.0], [0.1, 0.45], [0.2, 0.58], [0.6, 1.22], [1.1, 1.4], [1.7, 1.17], [1.9, 1.02], [2.1, 1.12], [2.5, 0.95], [2.5, 0.65], [2.4, 0.35]], "other_bands'_tops_eV": ["1.48", "1.48", "1.58", "1.61 (unfinished)", "2.08 (unfinished)"], "moved_with_spin": false, "rise_in_the_cell's_pressure_from_start_to_top_GPa": 0.32}}, {"cell": 1, "solution_energy_eV": {"r²SCAN": 0.2, "PBEsol": 0.57, "RPBE": 0.46}, "barrier_eV": {"PBEsol": 1.01, "RPBE": 1.0}, "top_over_the_element_eV": {"PBEsol": 1.58, "RPBE": 1.46}, "end_over_start_eV": {"PBEsol": 0.71, "RPBE": 0.86}, "log10_of_the_hop's_rate_per_s": {"100 °C": {"r²SCAN": -3.1, "PBEsol": -0.7, "RPBE": -0.7, "spread": 2.4}, "400 °C": {"r²SCAN": 4.3, "PBEsol": 5.6, "RPBE": 5.6, "spread": 1.3}}, "in_r²SCAN": {"start's_distance_from_the_void_Å": 4.3, "at_the_start": {"neighbours": {"Hf": {"count": 5, "shortest_Å": 2.67, "mean_Å": 3.1}, "Si": {"count": 4, "shortest_Å": 2.34, "mean_Å": 2.42}}, "charge_e": -1.5, "volume_Å³": 25.3, "moment_μB": 0.0, "cell's_moment_μB": 0.3}, "host_atoms_displaced_over_1_Å_at_the_start": {"Si": 2}, "rise_in_the_cell's_pressure_on_insertion_GPa": 1.36, "estimated_change_at_a_relaxed_volume_eV": {"solution_energy": -0.06, "barrier": -0.01}, "at_the_top": {"neighbours": {"Hf": {"count": 6, "shortest_Å": 2.76, "mean_Å": 3.1}, "Si": {"count": 4, "shortest_Å": 2.37, "mean_Å": 2.53}}, "charge_e": -1.57, "volume_Å³": 25.4, "moment_μB": 0.0, "cell's_moment_μB": 0.1}, "moving_most_across_the_top": "Si, 2.4 Å from the guest", "at_the_end": {"neighbours": {"Hf": {"count": 6, "shortest_Å": 2.72, "mean_Å": 2.91}, "N": {"count": 1, "shortest_Å": 2.33, "mean_Å": 2.33}, "Si": {"count": 3, "shortest_Å": 2.34, "mean_Å": 2.43}}, "charge_e": -1.48, "volume_Å³": 22.9, "moment_μB": 0.0}, "jump_Å": 2.31, "neighbours_left_behind": 4, "other_atoms_that_moved_over_1_Å": ["Si 2.6", "Si 2.4"], "band": [[0.0, 0.0], [0.2, 0.03], [0.4, 0.66], [0.7, 1.21], [0.8, 1.04], [0.8, 0.73], [1.0, 0.9], [1.7, 0.52], [1.8, 0.76], [2.0, 0.88], [2.3, 0.94]], "band's_warnings": ["neb_end_point"], "other_bands'_tops_eV": ["1.28", "1.40", "1.81 (unfinished)", "1.62 (unfinished)", "1.71 (unfinished)", "1.71 (unfinished)"], "moved_with_spin": false, "rise_in_the_cell's_pressure_from_start_to_top_GPa": 0.15}}, {"cell": 2, "solution_energy_eV": {"r²SCAN": 2.1, "PBEsol": 1.57, "RPBE": 2.2}, "barrier_eV": {"r²SCAN": 1.42, "RPBE": 1.33}, "top_over_the_element_eV": {"r²SCAN": 3.51, "PBEsol": 3.46}, "end_over_start_eV": {"r²SCAN": 0.34, "PBEsol": 0.87, "RPBE": 0.37}, "log10_of_the_hop's_rate_per_s": {"100 °C": {"r²SCAN": -6.2, "PBEsol": -12.6, "RPBE": -5.1, "spread": 7.5}, "400 °C": {"r²SCAN": 2.5, "PBEsol": -1.0, "RPBE": 3.2, "spread": 4.2}}, "in_r²SCAN": {"start's_distance_from_the_void_Å": 0.5, "at_the_start": {"neighbours": {"Hf": {"count": 9, "shortest_Å": 2.69, "mean_Å": 3.12}, "N": {"count": 4, "shortest_Å": 2.09, "mean_Å": 2.21}}, "charge_e": 0.16, "volume_Å³": 20.7, "moment_μB": 0.0}, "host_atoms_displaced_over_1_Å_at_the_start": {}, "rise_in_the_cell's_pressure_on_insertion_GPa": 0.18, "estimated_change_at_a_relaxed_volume_eV": {"solution_energy": 0.0, "barrier": -0.07}, "at_the_top": {"neighbours": {"Hf": {"count": 8, "shortest_Å": 2.57, "mean_Å": 3.05}, "N": {"count": 3, "shortest_Å": 2.08, "mean_Å": 2.19}}, "charge_e": -0.49, "volume_Å³": 25.2, "moment_μB": 0.0, "cell's_moment_μB": 0.8, "atoms_near": "N 1.29 0.79 -1.42; N 0.96 -1.48 1.17; N 1.50 1.27 1.35; Hf 0.38 2.54 -0.18; Hf 2.54 -0.41 -0.07; Hf -2.58 -0.22 -0.55; Hf -0.31 1.10 -2.83; Hf -0.96 -1.91 2.27; N -2.77 -0.61 1.54; N -0.14 -0.16 3.26; Hf -0.59 1.83 2.86; Hf 1.93 -0.25 2.86; N -2.31 0.74 -2.51; Hf 1.13 -3.34 0.07"}, "moving_most_across_the_top": "the guest", "at_the_end": {"neighbours": {"Hf": {"count": 7, "shortest_Å": 2.53, "mean_Å": 2.86}, "N": {"count": 4, "shortest_Å": 2.19, "mean_Å": 2.22}}, "charge_e": -0.29, "volume_Å³": 21.8, "moment_μB": 0.0}, "jump_Å": 2.17, "neighbours_left_behind": 8, "other_atoms_that_moved_over_1_Å": [], "band": [[0.0, 0.0], [0.2, 0.15], [0.3, 0.12], [0.4, 0.38], [0.8, 1.28], [1.2, 1.52], [1.7, 1.1], [1.8, 0.92], [2.1, 0.9], [2.2, 0.52], [2.2, 0.43]], "other_bands'_tops_eV": ["1.54", "1.54", "2.60 (unfinished)", "2.87 (unfinished)", "3.08 (unfinished)"], "moved_with_spin": false, "rise_in_the_cell's_pressure_from_start_to_top_GPa": 1.4}}, {"cell": 2, "barrier_eV": {"PBEsol": 0.84, "RPBE": 0.75}, "end_over_start_eV": {"PBEsol": 0.34, "RPBE": 0.61}, "log10_of_the_hop's_rate_per_s": {"100 °C": {"r²SCAN": 4.3, "PBEsol": 1.5, "RPBE": 2.7, "spread": 2.8}, "400 °C": {"r²SCAN": 8.4, "PBEsol": 6.9, "RPBE": 7.5, "spread": 1.5}}, "in_r²SCAN": {"start's_distance_from_the_void_Å": 1.4, "at_the_start": {"neighbours": {"Hf": {"count": 6, "shortest_Å": 2.6, "mean_Å": 2.95}, "N": {"count": 4, "shortest_Å": 1.97, "mean_Å": 2.15}, "Si": {"count": 1, "shortest_Å": 2.54, "mean_Å": 2.54}}, "charge_e": 0.15, "volume_Å³": 19.2, "moment_μB": 0.0}, "host_atoms_displaced_over_1_Å_at_the_start": {}, "rise_in_the_cell's_pressure_on_insertion_GPa": 1.24, "estimated_change_at_a_relaxed_volume_eV": {"solution_energy": -0.05, "barrier": 0.02}, "at_the_top": {"neighbours": {"Hf": {"count": 7, "shortest_Å": 2.63, "mean_Å": 3.08}, "N": {"count": 4, "shortest_Å": 2.13, "mean_Å": 2.31}, "Si": {"count": 1, "shortest_Å": 2.63, "mean_Å": 2.63}}, "charge_e": -0.35, "volume_Å³": 22.7, "moment_μB": 0.1, "cell's_moment_μB": 0.4}, "moving_most_across_the_top": "the guest", "at_the_end": {"neighbours": {"Hf": {"count": 8, "shortest_Å": 2.65, "mean_Å": 3.0}, "N": {"count": 5, "shortest_Å": 2.1, "mean_Å": 2.35}}, "charge_e": 0.0, "volume_Å³": 19.9, "moment_μB": 0.0, "cell's_moment_μB": 0.4}, "jump_Å": 2.02, "neighbours_left_behind": 5, "other_atoms_that_moved_over_1_Å": [], "band": [[0.0, 0.0], [0.2, 0.28], [0.8], [1.3, 0.38], [1.1, 0.29], [1.2, 0.53], [1.3, 0.41], [1.6, 0.59], [1.9, 0.67], [2.0, 0.59]], "band's_warnings": ["neb_end_point"], "other_bands'_tops_eV": ["0.92", "0.92 (unfinished)", "1.29 (unfinished)", "1.54 (unfinished)"], "moved_with_spin": false, "rise_in_the_cell's_pressure_from_start_to_top_GPa": -0.32}}, {"cell": 3, "solution_energy_eV": {"PBEsol": 0.93, "RPBE": 1.33}, "end_over_start_eV": {"PBEsol": 1.28, "RPBE": 0.69}, "log10_of_the_hop's_rate_per_s": {"100 °C": {"r²SCAN": -12.6, "PBEsol": -16.1, "RPBE": -9.9, "spread": 6.2}, "400 °C": {"r²SCAN": -1.0, "PBEsol": -2.9, "RPBE": 0.5, "spread": 3.4}}, "in_r²SCAN": {"start's_distance_from_the_void_Å": 0.3, "at_the_start": {"neighbours": {"Hf": {"count": 8, "shortest_Å": 2.68, "mean_Å": 3.07}, "N": {"count": 3, "shortest_Å": 2.16, "mean_Å": 2.18}, "Si": {"count": 2, "shortest_Å": 2.61, "mean_Å": 2.69}}, "charge_e": -0.2, "volume_Å³": 19.0, "moment_μB": 0.0}, "host_atoms_displaced_over_1_Å_at_the_start": {"Si": 1}, "rise_in_the_cell's_pressure_on_insertion_GPa": 0.16, "estimated_change_at_a_relaxed_volume_eV": {"solution_energy": 0.0, "barrier": -0.05}, "at_the_top": {"neighbours": {"Hf": {"count": 6, "shortest_Å": 2.73, "mean_Å": 3.0}, "N": {"count": 2, "shortest_Å": 2.01, "mean_Å": 2.31}, "Si": {"count": 2, "shortest_Å": 2.39, "mean_Å": 2.59}}, "charge_e": -0.73, "volume_Å³": 23.6, "moment_μB": 0.0, "atoms_near": "N -1.16 -1.14 -1.18; Si 1.86 -1.13 -0.98; N -0.61 -1.81 1.78; Hf 0.53 -0.11 2.68; Si -2.29 1.33 -0.89; Hf -1.22 2.16 1.30; Hf -0.45 -2.77 -0.03; Hf 0.31 2.39 -1.54; Hf 0.07 -1.38 -2.83; N -0.10 0.90 -3.25; N 0.41 2.23 2.78"}, "moving_most_across_the_top": "N, 2.6 Å from the guest", "at_the_end": {"neighbours": {"Hf": {"count": 8, "shortest_Å": 2.62, "mean_Å": 3.04}, "N": {"count": 1, "shortest_Å": 2.12, "mean_Å": 2.12}, "Si": {"count": 2, "shortest_Å": 2.35, "mean_Å": 2.54}}, "charge_e": -1.34, "volume_Å³": 24.8, "moment_μB": 0.0, "cell's_moment_μB": 0.3}, "jump_Å": 2.81, "neighbours_left_behind": 7, "other_atoms_that_moved_over_1_Å": ["Si 2.4"], "band": [[0.0, 0.0], [0.4, 0.48], [0.9, 0.95], [1.3, 1.09], [1.7, 1.57], [1.9, 1.51], [2.3, 1.95], [2.5, 1.6], [2.6, 1.52], [2.8, 1.0]], "other_bands'_tops_eV": ["2.39 (unfinished)", "2.66 (unfinished)", "2.59 (unfinished)"], "moved_with_spin": false, "rise_in_the_cell's_pressure_from_start_to_top_GPa": 1.19}}, {"cell": 3, "solution_energy_eV": {"r²SCAN": 0.47, "PBEsol": 0.32, "RPBE": 0.75}, "barrier_eV": {"r²SCAN": 2.93, "PBEsol": 2.32, "RPBE": 2.68}, "top_over_the_element_eV": {"r²SCAN": 3.4, "PBEsol": 2.64, "RPBE": 3.42}, "end_over_start_eV": {"r²SCAN": 2.75, "PBEsol": 2.02, "RPBE": 2.45}, "log10_of_the_hop's_rate_per_s": {"100 °C": {"r²SCAN": -26.6, "PBEsol": -18.4, "RPBE": -23.3, "spread": 8.2}, "400 °C": {"r²SCAN": -8.8, "PBEsol": -4.2, "RPBE": -6.9, "spread": 4.6}}, "in_r²SCAN": {"start's_distance_from_the_void_Å": 1.6, "at_the_start": {"neighbours": {"Hf": {"count": 6, "shortest_Å": 2.64, "mean_Å": 3.02}, "N": {"count": 1, "shortest_Å": 2.11, "mean_Å": 2.11}, "Si": {"count": 2, "shortest_Å": 2.38, "mean_Å": 2.39}}, "charge_e": -1.11, "volume_Å³": 23.7, "moment_μB": 0.0, "atoms_near": "N 1.04 -1.59 -0.91; Si -2.29 0.41 0.49; Si 1.66 1.53 -0.78; Hf -0.95 1.41 -2.02; Hf -0.22 -0.57 2.58; Hf -0.78 2.51 1.06; Hf 1.67 -0.47 -2.58; N -0.19 -2.73 1.77; N -2.67 1.80 -0.53; Si 2.74 -1.85 -0.47; Hf 0.18 -3.40 -0.23; Hf -2.36 -2.28 1.21; N 2.02 -0.82 2.74"}, "host_atoms_displaced_over_1_Å_at_the_start": {"N": 1, "Si": 1}, "rise_in_the_cell's_pressure_on_insertion_GPa": 0.18, "estimated_change_at_a_relaxed_volume_eV": {"solution_energy": 0.0, "barrier": 0.0}, "at_the_top": {"neighbours": {"Hf": {"count": 7, "shortest_Å": 2.68, "mean_Å": 2.95}, "N": {"count": 3, "shortest_Å": 2.08, "mean_Å": 2.16}, "Si": {"count": 1, "shortest_Å": 2.4, "mean_Å": 2.4}}, "charge_e": -0.16, "volume_Å³": 18.1, "moment_μB": 0.6, "cell's_moment_μB": 0.9, "moment's_size_in_each_method_μB": {"r²SCAN": 0.6, "PBEsol": 0.0, "RPBE": 0.4}}, "moving_most_across_the_top": "the guest", "at_the_end": {"neighbours": {"Hf": {"count": 7, "shortest_Å": 2.64, "mean_Å": 2.94}, "N": {"count": 4, "shortest_Å": 2.12, "mean_Å": 2.2}, "Si": {"count": 1, "shortest_Å": 2.46, "mean_Å": 2.46}}, "charge_e": 0.12, "volume_Å³": 17.0, "moment_μB": 0.0}, "jump_Å": 2.42, "neighbours_left_behind": 3, "other_atoms_that_moved_over_1_Å": [], "band": [[0.0, 0.0], [0.1, 0.24], [0.2, 0.72], [0.5, 1.55], [1.0, 2.19], [1.3, 2.21], [1.5, 2.26], [1.7, 2.35], [1.9, 2.48], [2.2, 3.01], [2.4, 2.8]], "other_bands'_tops_eV": ["3.01", "3.06", "3.26", "3.80 (unfinished)"], "moved_with_spin": false, "rise_in_the_cell's_pressure_from_start_to_top_GPa": 0.04}}], "run_times": ["a search for paths on the learned potential PET-MAD-S 1.6 (113 atoms): 4,949 s on 16 vCPUs (AMD EPYC).", "r²SCAN relaxations and elastic bands in our DFT code, for a guest in a void, 15 runs (113 atoms): 46 to 158 s each on one H100.", "searches for saddles and their ends with a learned potential, and not DFT, 7 runs (113 atoms): 69 to 181 s each on one shared H100.", "searches for lower electronic states, and single points in r²SCAN, PBEsol and RPBE, in our DFT code, 9 runs (112 to 113 atoms): 42 to 243 s each on one H100.", "a search for paths on the learned potential PET-MAD-S 1.6, 2 runs (113 atoms): 1,857 to 1,884 s each on 4 vCPUs (Intel Xeon).", "r²SCAN relaxation of an element's crystal in our DFT code (2 atoms): 13 s on 8 vCPUs (AMD EPYC).", "PBEsol relaxation of an element's crystal in our DFT code (2 atoms): 9 s on 8 vCPUs (AMD EPYC).", "RPBE relaxation of an element's crystal in our DFT code (2 atoms): 10 s on 8 vCPUs (AMD EPYC)."]}